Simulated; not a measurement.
{"formula": "Sr5La6Nb4O24", "space_group": "C2/c", "property": "orbital make-up of the electronic states", "method": {"name": "r²SCAN, with Löwdin's projections of the states", "program": "our DFT code", "known_error": "In our tests on 61 crystals, our DFT code and VASP agreed within 0.05 eV on a centre and 1 point on a share nine times in ten, but another choice of orbitals often changes a share by 10 to 60% of itself, and typically moves a centre by 0.1 eV, or by 0.3 for an early metal's d and 0.7 for a metal's p."}, "notes": ["Our DFT code projects the states on free atoms' orbitals, made orthogonal by Löwdin's method, and our own script averages over energy, so counts and shares are approximate.", "A shell's centre is the mean energy of the middle 80% of its filled states, over all its element's atoms, and its marks are the means around their 10% and 90% points. Its count includes its share of the bonds, so a formally empty shell has one too.", "What a shell has below the lowest energy that is counted, as in the 2s bands of N, O and F, is left out, so its count can be short.", "Energies are from the valence-band top, and states are counted down to −12 eV. A shell may have gaps between its marks, so its centre is a mean and needn't be a level. Weight in a distant band can pull a mark far out, and the centre too.", "The shares of the highest filled and the lowest empty state are means over any states that are degenerate with them. Those within 0.3 eV can differ, since a flatter band nearby can outweigh that state.", "The rest of the states lies in shells that aren't named, such as most elements' outer s, or in no orbital, as between the atoms. Most metals' empty p shells aren't projected on, so their neighbours' counts and shares take in part of that weight.", "The empty d shell of Sr is projected on for the shares, and not for the counts.", "The d shells of Sr and La are wide enough to take in part of the neighbours' states, so their weight in the filled states can be too high.", "The f shell of La is empty in the free atom, so its count is mixed in from other states, and its weight in the filled states depends much on the projection.", "r²SCAN puts the empty f levels of La too low, so their share of the lowest empty states can be too high.", "The remaining notes are on the crystal's structure and ground state.", "In a wide-gap oxide of Ti, V, Nb, Ta, Mo or W, the gap in r²SCAN is typically 0 to 15% below the measured edge of absorption, by our tests."], "structure": {"cell": {"a": 16.427, "b": 16.563, "c": 11.618, "beta": 134.78}, "sites": [["Sr", "4e", 0, 0.1131, 0.25], ["Sr", "4e", 0, 0.6353, 0.25], ["Sr", "4e", 0, 0.8555, 0.25], ["Sr", "8f", 0.2331, 0.1148, 0.7775], ["La", "8f", 0.0242, 0.2843, 0.4815], ["La", "8f", 0.2033, 0.1337, 0.1864], ["La", "8f", 0.2072, 0.4668, 0.4334], ["Nb", "4a", 0, 0, 0], ["Nb", "4b", 0, 0.5, 0], ["Nb", "4c", 0.25, 0.25, 0], ["Nb", "4d", 0.25, 0.25, 0.5], ["O", "8f", 0.0051, 0.1175, 0.5414], ["O", "8f", 0.0802, 0.4092, 0.1621], ["O", "8f", 0.1014, 0.4716, 0.9679], ["O", "8f", 0.1136, 0.4256, 0.6823], ["O", "8f", 0.1197, 0.2232, 0.2617], ["O", "8f", 0.1245, 0.0267, 0.2418], ["O", "8f", 0.1299, 0.2676, 1.0046], ["O", "8f", 0.1288, 0.0085, 0.5194], ["O", "8f", 0.1343, 0.2572, 0.7612], ["O", "8f", 0.1724, 0.3427, 0.506], ["O", "8f", 0.1736, 0.1785, 0.5333], ["O", "8f", 0.2186, 0.1322, 0.9816]], "relaxed_in": "r²SCAN", "starting_structure": "a calculated one from the Materials Project"}, "values": {"filled_shells": {"La 5d": {"electrons_per_atom": 1.1, "centre_eV": -2.31, "lower_mark_eV": -3.6, "upper_mark_eV": -0.8}, "La 4f": {"electrons_per_atom": 0.2, "centre_eV": -1.38, "lower_mark_eV": -3.1, "upper_mark_eV": -0.4}, "Nb 4d": {"electrons_per_atom": 2.5, "centre_eV": -3.24, "lower_mark_eV": -3.7, "upper_mark_eV": -2.3}, "O 2p": {"electrons_per_atom": 4.9, "centre_eV": -1.67, "lower_mark_eV": -3.4, "upper_mark_eV": -0.4}}, "shares_within_0.3_eV_of_the_valence_band_top_percent": {"O 2p": 94, "La 5d": 1, "La 4f": 1, "Sr 4d": 1, "the rest": 3}, "shares_within_0.3_eV_of_the_conduction_band_bottom_percent": {"Nb 4d": 54, "La 5d": 15, "O 2p": 14, "La 4f": 7, "Sr 4d": 6, "the rest": 4}, "shares_of_the_highest_filled_state_percent": {"O 2p": 96, "Sr 4d": 1, "La 5d": 1, "the rest": 2}, "shares_of_the_lowest_empty_state_percent": {"Nb 4d": 50, "La 5d": 22, "O 2p": 13, "Sr 4d": 7, "La 4f": 5, "the rest": 4}}, "ground_state": {"method": "r²SCAN", "program": "our DFT code", "energy_above_hull_meV_per_atom": 3, "magnetic_order": "none"}, "run_times": {"this_property": ["Our DFT code, r²SCAN single point with density of states, 2 runs (78 atoms, 3×3×3 k-mesh, 7×7×7 k-mesh for the density of states): 21 to 25 min each on 16 vCPUs (Intel Xeon).", "Of these, the runs added for the analysis of the shells (methods run: r²SCAN) used 5.7 vCPU-hours.", "Of these, the runs added for the analysis of the band edges (methods run: r²SCAN) used 6.7 vCPU-hours.", "A calculation may also rest on runs that weren't added for it."]}}